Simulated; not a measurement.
{"formula": "NiPt9Cu2", "space_group": "P4/mmm", "property": "magnetic ground state among collinear orders", "method": {"name": "r²SCAN", "program": "dft", "known_error": "On metals of V to Ni other than oxides and halides in our tests, it told rightly whether a magnet has a net moment or is an antiferromagnet in 82 of 96, made strong magnets' net moments 14% too large on average, and gave moments to 13 of 22 that have no magnetic order. Its competing phases and elements may have used any of our builds. Put on one zero, their energies agreed within 0.13 meV per atom in nine of ten, but about one magnetic run in fifty ended in another state."}, "notes": ["The moments are spins alone, and a site's is that within a sphere whose radius is about 0.4 of its atom's shortest bond.", "The values with spin–orbit coupling rest on a further run, with no atom moved and the spins started along c. All the others leave it out.", "Plain r²SCAN's moments in the antiferromagnetic metals that we tested were about right where the measured ones are large, but 1 to 2 μB too high where those are about 2 μB or less. Plain r²SCAN also gives moments, small or large, to many metals that have no magnetic order."], "caution": "Some of these results are doubtful; see the notes after them.", "values": {"magnetic_order": "antiferromagnetic", "kind_of_order_is_decided_in_this_method": true, "net_moment_μB_per_formula_unit": 0.0, "site_moments_μB": {"Ni": [1.08, -1.08]}, "with_spin_orbit": {"sizes_of_spin_moments_μB": {"Ni": 1.01}}, "without_it_on_the_same_k_points": {"sizes_of_spin_moments_μB": {"Ni": 1.06}}, "list_of_orders": [{"order": "the ground state's order (spins opposed in all of the Ni–Ni pairs at 3.86 Å and all at 11.58 Å)", "energy_meV_per_magnetic_atom": -35}, {"order": "spins opposed in all of the Ni–Ni pairs at 3.86 Å and none at 11.58 Å", "energy_meV_per_magnetic_atom": -35}, {"order": "spins opposed in none of the Ni–Ni pairs at 3.86 Å and all at 11.58 Å", "energy_meV_per_magnetic_atom": -7.0}, {"order": "parallel spins", "energy_meV_per_magnetic_atom": 0}]}, "structure": {"cell": {"a": 3.861, "c": 11.576}, "sites": [["Ni", "1a", 0, 0, 0], ["Pt", "1c", 0.5, 0.5, 0], ["Pt", "2e", 0, 0.5, 0.5], ["Pt", "2h", 0.5, 0.5, 0.333], ["Pt", "4i", 0, 0.5, 0.1651], ["Cu", "2g", 0, 0, 0.3329]], "relaxed_in": "r²SCAN", "starting_structure": "a calculated one from the Alexandria database"}, "ground_state": {"method": "r²SCAN", "program": "dft", "energy_above_hull_meV_per_atom": 8}, "notes_on_the_results": {"notes": ["By their coarse meshes of k-points, the list's energies can be several meV off.", "Spins are opposed in all of the Ni–Ni pairs at 3.86 Å and in none at 5.46 Å. The spins form alternating (111) layers, 2.7 Å apart.", "This is the lowest state found from seven collinear starts. The list's distances and energies, per Ni, are from rougher runs with fewer k-points, on the structure relaxed from parallel spins. With the full k-points, and relaxed only where that promised a gain, this state lies 24 meV per Ni below parallel spins. Relaxing this order promised next to no gain, so its structure is the one to which the parallel start relaxed. The list leaves out further states, from +6.9 up."]}}